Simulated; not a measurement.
{"guest": "N", "face": "Al₃Ti(110)", "about": "N in place of Al, from the face inwards. That bears on whether it gathers at the face of a growing film of Al3Ti, or is buried in it. The face was cut from the crystal with a = 3.83, c = 8.61 Å, with Al outermost.", "method": "Plane-wave PAW DFT in VASP 6.6.1, with its usual datasets at 450 eV. rev-vdW-DF2 made the structures, from the proposals of the learned potential PET-MAD. RPBE, BEEF-vdW and r²SCAN+rVV10 are single points on those, with all lengths scaled to each one's own lattice. The face is an ideal one, in a small cell with no other defect, and energies are electronic unless they say otherwise. The slab is Al42Ti12, 10.8 Å thick with its lowest 18 atoms held, in a cell of 0.70 nm² by 24.3 Å. Its k-mesh is 3×3 for structures and 4×4 shifted for energies, which are extrapolated from a Gaussian smearing of 0.2 eV, and have a dipole correction. The slab's runs have no spin, and each state was tested for a magnet from one start in rev-vdW-DF2. Against rev-vdW-DF2's, lengths are +1.0% in RPBE, +0.1% in BEEF-vdW, -0.4% in r²SCAN+rVV10. The guest is counted from NH3 less 3/2 H2, in the gas, and the atom that it replaces from solid Al, which needn't be in equilibrium with this compound.", "search": "One Al atom was replaced in each of 4 of its planes, which belong to 2 unlike sublattices. Energies are compared within each. At each site, PET-MAD relaxed 32 starts up to 1.5 Å off the site, and DFT the lowest one or two that stayed within 2.4 Å of it and left the other atoms on theirs. Any structure in which whole planes of the film had slid was set aside, even if lower, since these values are for the unfaulted film. The guest may be lower between the atoms, on top of the face, or where a neighbour has filled the site, none of which is sought here, and nor is any barrier.", "known_errors": ["Our check against measurements, mostly quoted ones, had only lone atoms in pure metals, with no halogen and only two on a lattice site. It added the interstitials' zero-point energies. For the deepest H's energy against the enthalpy of solution in the bulk, in 14 cases (H), rev-vdW-DF2 was off by a mean 0.11 eV (24% of their mean size), and by 21% in the changes between them, which met our mark. The first figure is 42% in RPBE, 52% in BEEF-vdW and 23% in r²SCAN+rVV10. For the face's state against the deepest, beside the enthalpy of segregation, in 15 cases (C, S, Si and H), rev-vdW-DF2 was off by a mean 0.29 eV (23% of their mean size), and by 56% in the changes between them, which missed our mark. The first figure is 25% in RPBE, 25% in BEEF-vdW and 30% in r²SCAN+rVV10. Those on a lattice site were off by 0.70 eV (50%) and 0.75 eV (79%), against measurements that we had marked beforehand as weak.", "In random samples, the differences between a case's states and tops moved by a mean 0.01 eV (1% of their mean size) and at most 0.10 eV, in 174 cases, with two more k-points each way in rev-vdW-DF2. Lone atoms' formation energies then moved by a mean 0.01 eV (1% of their mean size) and at most 0.14 eV, in 171 cases. The Bader charges' grid wasn't tested.", "Our DFT code, a second code with its own datasets, differed on the energies between states and tops by a mean 0.02 eV (1% of their mean size) and at most 0.14 eV, in 122 cases, and in r²SCAN+rVV10 by a mean 0.02 eV (1% of their mean size) and at most 0.15 eV, in 122 cases. It didn't repeat the formation energies.", "On lattice sites, a larger slab moved those differences in rev-vdW-DF2 by a mean 0.11 eV (13% of their mean size) and at most 0.53 eV, in 18 cases, and the formation energies by a mean 0.09 eV (5% of their mean size) and at most 0.59 eV, in 20 cases.", "Between the atoms, a larger slab moved those differences in rev-vdW-DF2 by a mean 0.08 eV (4% of their mean size) and at most 0.37 eV, in 9 cases, and the formation energies by a mean 0.05 eV (4% of their mean size) and at most 0.20 eV, in 9 cases.", "With three times the starts, on the same potential, 1 of 119 states and 1 of 15 tops were new or over 0.05 eV lower."], "sites": [{"site_under_the_outermost_atoms_Å": 0.0, "sublattice": "A", "the_guest_lies": "beside or over the vacancy, rather than in it", "formation_energy_eV": {"rev-vdW-DF2": 1.1, "RPBE": 1.62, "BEEF-vdW": 1.33, "r²SCAN+rVV10": 1.36, "range": "0.52 eV, 38% of their mean size", "signs": "agree"}, "energy_over_that_at_5.4_Å_eV": {"rev-vdW-DF2": -0.2, "RPBE": -0.24, "BEEF-vdW": -0.4, "r²SCAN+rVV10": -0.23, "range": "0.20 eV, 75% of their mean size", "signs": "agree"}, "in_rev-vdW-DF2": {"move_off_the_site_Å": 1.56, "height_over_the_clean_face's_outermost_atoms_Å": -0.97, "nearest_neighbours_Å": {"Al": [1.92, 2.01, 2.2, 2.33], "Ti": [1.96]}, "bader_charge_e": -2.22, "largest_move_of_a_film_atom_Å": 0.19, "it_and_its_neighbours_Å": "N 0.00 0.00 -0.97; Al 1.58 0.56 -0.03; Ti -0.73 1.78 -1.29; Al -1.00 -0.78 -2.53; Al 1.17 -1.85 -1.15; Al 1.47 0.48 -2.71"}}, {"site_under_the_outermost_atoms_Å": 1.1, "sublattice": "B", "the_guest_lies": "beside or over the vacancy, rather than in it", "formation_energy_eV": {"rev-vdW-DF2": 1.17, "RPBE": 1.79, "BEEF-vdW": 1.55, "r²SCAN+rVV10": 1.51, "range": "0.62 eV, 41% of their mean size", "signs": "agree"}, "energy_over_that_at_4.0_Å_eV": {"rev-vdW-DF2": 0.14, "RPBE": 0.24, "BEEF-vdW": 0.15, "r²SCAN+rVV10": 0.21, "range": "0.10 eV, 54% of their mean size", "signs": "agree"}, "in_rev-vdW-DF2": {"move_off_the_site_Å": 2.09, "height_over_the_clean_face's_outermost_atoms_Å": -2.63, "nearest_neighbours_Å": {"Al": [1.97, 2.12, 2.12], "Ti": [1.97, 1.98]}, "bader_charge_e": -2.12, "largest_move_of_a_film_atom_Å": 0.23, "it_and_its_neighbours_Å": "N 0.00 0.00 -2.63; Al -1.24 -0.65 -4.01; Ti -1.19 -0.63 -1.19; Ti 1.22 0.65 -4.05; Al 1.06 -1.83 -2.57; Al -0.92 1.91 -2.57"}}, {"site_under_the_outermost_atoms_Å": 4.0, "sublattice": "B", "the_guest_lies": "beside or over the vacancy, rather than in it", "formation_energy_eV": {"rev-vdW-DF2": 1.02, "RPBE": 1.55, "BEEF-vdW": 1.4, "r²SCAN+rVV10": 1.3, "range": "0.53 eV, 40% of their mean size", "signs": "agree"}, "in_rev-vdW-DF2": {"move_off_the_site_Å": 1.97, "height_over_the_clean_face's_outermost_atoms_Å": -2.55, "nearest_neighbours_Å": {"Ti": [1.95, 1.99], "Al": [2.05, 2.1, 2.1]}, "bader_charge_e": -2.07, "largest_move_of_a_film_atom_Å": 0.18, "it_and_its_neighbours_Å": "N 0.00 0.00 -2.55; Ti 1.16 0.61 -4.00; Ti -1.25 -0.66 -1.15; Al 1.13 0.60 -0.95; Al -1.09 1.79 -2.68; Al 0.87 -1.91 -2.68"}}, {"site_under_the_outermost_atoms_Å": 5.4, "sublattice": "A", "the_guest_lies": "beside or over the vacancy, rather than in it", "formation_energy_eV": {"rev-vdW-DF2": 1.3, "RPBE": 1.86, "BEEF-vdW": 1.73, "r²SCAN+rVV10": 1.59, "range": "0.56 eV, 35% of their mean size", "signs": "agree"}, "in_rev-vdW-DF2": {"move_off_the_site_Å": 2.36, "height_over_the_clean_face's_outermost_atoms_Å": -5.33, "nearest_neighbours_Å": {"Al": [1.95, 1.95, 2.05], "Ti": [1.99, 2.0]}, "bader_charge_e": -2.21, "largest_move_of_a_film_atom_Å": 0.19, "it_and_its_neighbours_Å": "N 0.00 0.00 -5.33; Al -1.02 -0.92 -3.95; Al 1.32 0.33 -6.73; Ti 1.34 0.51 -3.95; Ti -1.20 -0.84 -6.69; Al -0.97 1.80 -5.34"}}], "doubts": ["Some of these results are doubtful; see the notes after them."], "notes_on_the_results": {"doubts": ["The state at 1.1 Å isn't the lowest that was found. A structure with one of the film's atoms moved by over 1.5 Å lies 0.19 eV lower, in rev-vdW-DF2 on the structures' mesh, and such structures weren't sought for themselves."]}, "run_times": ["rev-vdW-DF2 single points on a crystal at several volumes in VASP, 2 runs (1 to 4 atoms): 364 to 546 s each on 16 vCPUs (AMD EPYC).", "RPBE single points on a crystal at several volumes in VASP, 2 runs (1 to 4 atoms): 19 to 60 s each on 16 vCPUs (AMD EPYC).", "BEEF-vdW single points on a crystal at several volumes in VASP, 2 runs (1 to 4 atoms): 347 to 553 s each on 16 vCPUs (AMD EPYC).", "r²SCAN+rVV10 single points on a crystal at several volumes in VASP, 2 runs (1 to 4 atoms): 100 to 242 s each on 16 vCPUs (AMD EPYC).", "a search with the learned potential PET-MAD, 5 runs (54 atoms): 29 to 79 s each on 16 vCPUs (AMD EPYC).", "rev-vdW-DF2 relaxation of a slab in VASP, with the learned potential PET-MAD choosing the steps, 10 runs (54 atoms): 418 to 758 s each on 16 vCPUs (AMD EPYC, Intel Xeon).", "rev-vdW-DF2 single point on a slab in VASP, with Bader's charges by critic2, 5 runs (54 atoms): 382 to 1,061 s each on 16 vCPUs (AMD EPYC, Intel Xeon).", "RPBE, BEEF-vdW and r²SCAN+rVV10 single points on a slab in VASP, 5 runs (54 atoms): 1,214 to 2,377 s each on 16 vCPUs (AMD EPYC, Intel Xeon).", "rev-vdW-DF2 test for spin in VASP, 5 runs (54 atoms): 946 to 5,903 s each on 16 vCPUs (AMD EPYC).", "rev-vdW-DF2 relaxation of a molecule, and its single points in four functionals, in VASP, 2 runs (2 to 4 atoms): 132 to 197 s each on 16 vCPUs (AMD EPYC, Intel Xeon)."]}